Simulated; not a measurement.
{"formula": "Dy2O3", "space_group": "Ia-3", "property": "electronic permittivity and Born charges", "method": {"name": "HSE06 perturbation theory, with the ions held, on the structure from r²SCAN", "program": "our DFT code", "known_error": "In our tests of HSE06 on 19 crystals without moments, the electronic permittivity was typically 2% from the measured one, and at worst 35% too low, but no tested crystal had 4f in the core."}, "notes": ["The indices and the reflectance, at normal incidence, hold well below the gap and above the vibrations, and the polarisability is by Clausius and Mossotti's relation.", "Tensors have x along a and y in the plane of a and b, and a Born tensor is that of the atom at its site's listed position, with a row for each direction of the field. An element's sites are numbered in the structure's order.", "The structure's stability wasn't tested in HSE06.", "The remaining notes are on the crystal's structure and ground state.", "Dy is calculated as trivalent, with its 4f electrons held in the core, so their moment and levels are left out. Its PAW file is pslibrary's, regenerated with an added f projector that was set by agreement with VASP.", "The gap in r²SCAN is usually too narrow, but the 4f levels that are left out, above all Pr's and Tb's, can really lie inside a wide gap, and make the real one narrower still."], "caution": "The crystal's structure or ground state is in some doubt; see the notes after the results.", "values": {"electronic_permittivity": 3.59, "refractive_index": 1.9, "principal_refractive_indices": [1.895, 1.895, 1.895], "birefringence": 0.0, "reflectance_below_the_gap": 0.096, "electronic_polarisability_Å3_per_formula_unit": 8.23, "electronic_permittivity_tensor": [[3.59, 0, 0], [0, 3.59, 0], [0, 0, 3.59]], "born_charges_e": [{"site": "Dy1", "mean": 3.79, "tensor": [[3.79, -0.48, -0.43], [-0.43, 3.79, -0.48], [-0.48, -0.43, 3.79]]}, {"site": "Dy2", "mean": 3.63, "tensor": [[3.47, 0, 0], [0, 3.54, 0.34], [0, 0.39, 3.88]]}, {"site": "O", "mean": -2.45, "tensor": [[-2.36, 0.02, 0.22], [0.06, -2.29, -0.26], [0.18, -0.16, -2.69]]}]}, "measured": ["The measured refractive index is 1.976, for light of 589.3 nm, by a small-prism technique, on a single-crystal fibre (Medenbach et al., Journal of Optics A: Pure and Applied Optics, 2001).", "An index that is measured with visible or near-infrared light lies above its long-wavelength limit, and the more so the nearer the light is to the gap.", "Measured on Dy2O3 (Ia-3): electronic permittivity 3.42 (optical region, evaporated thin film).", "Measured: refractive index 1.974 (C, at 589 nm).", "Measured: refractive index 1.9757 (cubic, single crystal, at 589 nm, 298 K)."], "structure": {"cell": {"a": 10.598}, "sites": [["Dy", "8a", 0, 0, 0], ["Dy", "24d", 0.2825, 0, 0.25], ["O", "48e", 0.0986, 0.141, 0.6295]], "relaxed_in": "r²SCAN", "starting_structure": "a calculated one from the Materials Project"}, "ground_state": {"method": "r²SCAN", "program": "our DFT code", "energy_above_hull_meV_per_atom": 0, "magnetic_order_without_4f_moments": "none"}, "notes_on_the_results": {"notes": ["The remaining notes are on the crystal's structure and ground state.", "Only estimates put some other structures of this formula higher, so one may still be lower. They rest partly on a stored DFT result in VASP's r²SCAN+rVV10, shifted by a fit to the scale of our DFT code's r²SCAN, and partly on a structure that a learned potential relaxed, and DFT didn't."]}, "run_times": {"this_property": ["Our DFT code, HSE06 single point (40 atoms, 2×2×2 k-mesh): 92 s on 16 vCPUs (AMD EPYC).", "Our DFT code, HSE06 DFPT permittivity and Born charges with their ground state (40 atoms, 2×2×2 k-mesh): 3.3 min on 32 vCPUs (AMD EPYC).", "Together these used 2.2 vCPU-hours."]}}